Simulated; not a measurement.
{"formula": "MnRh5Cu2", "space_group": "I4/mmm", "property": "relaxed structure and formation energy", "method": {"name": "r²SCAN", "program": "dft", "known_error": "On magnetic metals in our tests, it missed measured formation enthalpies by 0.08 eV per atom and volumes by 2% on average. Its competing phases and elements may have used any of our builds. Put on one zero, their energies agreed within 0.13 meV per atom in nine of ten, but about one magnetic run in fifty ended in another state."}, "notes": ["A learned potential took the relaxation's first steps, and DFT finished it. No distortion of lower symmetry was looked for, except any that an order of spins or orbitals brings, so the crystal may be unstable against one.", "The hull is built from a list of measured and predicted phases of these elements, in the same method. Most of those were relaxed by a learned potential and then loosely by DFT, which in a few left the potential's cell as it was.", "In our tests the cohesive energies of 22 transition metals missed by 0.4 eV per atom on average, and a compound carries its elements' errors in proportion.", "The states at the Fermi level are averaged over about 0.1 eV.", "A label such as Rh1 counts that element's sites, in the structure's order.", "The formation energy is relative to antiferromagnetic δ-Mn (lower in r²SCAN than its usual form), fcc Rh and fcc Cu.", "Our list of phases has no other structure of this formula, so none was compared.", "A non-collinear magnetic order, of which none was calculated, may be lower.", "r²SCAN can give a metal moments that are too large, or that the real one lacks, and can choose the wrong order."], "values": {"formation_energy_eV_per_atom": -0.062, "energy_above_hull_meV_per_atom": 59, "cohesive_energy_eV_per_atom": 4.84, "band_gap_eV": 0.0, "states_at_fermi_level_per_eV_per_atom": 0.99, "unenhanced_sommerfeld_coefficient_mJ_per_K2_per_mol_of_atoms": 2.34, "density_g_per_cm3": 10.95, "volume_Å3_per_atom": 13.2, "magnetic_order": "antiferromagnetic", "kind_of_order_is_decided_in_this_method": true, "net_moment_μB_per_formula_unit": 0.0, "dimensions_of_bonding": 3, "is_polar": false, "nearest_neighbours_Å": {"Rh–Cu": 2.62, "Mn–Rh": 2.65, "Rh–Rh": 2.65}, "neighbours": {"Mn": "12 Rh (8 at 2.65 and 4 at 2.69 Å) [cuboctahedron]", "Rh1": "8 Rh at 2.65 Å and 4 Mn at 2.69 Å [cuboctahedron]", "Rh2": "4 Cu at 2.62 Å, 2 Mn at 2.65 Å and 6 Rh (2 at 2.65 and 4 at 2.69 Å) [cuboctahedron]", "Cu": "8 Rh at 2.62 Å and 4 Cu at 2.69 Å [cuboctahedron]"}, "shortest_distances_of_other_pairs_Å": {"Mn–Cu": 3.66, "Mn–Mn": 3.8}, "lowest_mixture_of_other_formulas": [{"formula": "MnRh7", "space_group": "Fm-3m", "share_of_atoms": 0.667, "formation_energy_eV_per_atom": -0.129, "structure_is_by_analogy": true}, {"formula": "Cu", "share_of_atoms": 0.25}, {"formula": "MnRh", "space_group": "Pm-3m", "share_of_atoms": 0.083, "formation_energy_eV_per_atom": -0.42, "structure_is_from": "the Materials Project"}], "energy_above_that_mixture_meV_per_atom": 59}, "structure": {"cell": {"a": 3.797, "c": 14.651}, "sites": [["Mn", "2a", 0, 0, 0], ["Rh", "2b", 0, 0, 0.5], ["Rh", "8g", 0, 0.5, 0.1266], ["Cu", "4e", 0, 0, 0.2498]], "relaxed_in": "r²SCAN", "before_relaxation": {"source": "a calculated one from the Alexandria database", "space_group": "I4/mmm", "cell": {"a": 3.834, "c": 14.768}, "sites": [["Mn", "2a", 0, 0, 0], ["Rh", "2b", 0, 0, 0.5], ["Rh", "8g", 0, 0.5, 0.1249], ["Cu", "4e", 0, 0, 0.2499]]}}, "run_times": {"relaxation_and_ground_state": ["The learned potential PET-OMat, first guess at the structure, which DFT may not use (8 atoms): 13 s on 4 vCPUs (AMD EPYC).", "r²SCAN single point, 6 runs (spin-polarised): from 8 s (8 atoms, 100 k-points) to 34 s (8 atoms, 972 k-points) on 4 vCPUs, summing to 1.9 min.", "r²SCAN single point, 3 runs (16 atoms, spin-polarised): from 11 s (200 k-points, light settings) to 23 s (480 k-points) on 16 vCPUs (AMD EPYC), summing to 50 s.", "r²SCAN relaxation, 2 runs (spin-polarised, 4 steps): 8 s (8 atoms, 400 k-points) and 23 s (16 atoms, 200 k-points) on 16 vCPUs (AMD EPYC).", "r²SCAN relaxation (16 atoms, 200 k-points, spin-polarised, 5 steps): 3.7 min on 16 vCPUs (AMD EPYC).", "r²SCAN single point, 2 runs (16 atoms, 480 k-points, spin-polarised): 2.4 to 2.8 min each on 16 vCPUs (AMD EPYC).", "r²SCAN single point with band energies (16 atoms, 480 k-points, bands at 186 k-points, spin-polarised): 49 s on 16 vCPUs (AMD EPYC).", "Together these used 3.1 vCPU-hours."]}}